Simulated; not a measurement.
{"formula": "Y2AuZn3Al4", "space_group": "P-4m2", "property": "plasma frequency and Fermi velocity", "method": {"name": "r²SCAN", "program": "The DFT code and BoltzTraP2 26.3.1", "known_error": "In our tests on 28 metals, its plasma frequencies missed the measured ones by 13% in the median and were mostly too high, most of all in the magnets Fe and FeSn, at 1.7 and 2.6 times the measured."}, "notes": ["BoltzTraP2 interpolated the bands from 276 irreducible k-points. The sums over the Fermi surface are at 300 K, without spin–orbit coupling. The plasma frequency is Drude's, unscreened. All electrons are taken to have one mean free path λ, which isn't calculated. Correlations that make electrons heavier are left out."], "values": {"plasma_frequency_eV": 4.92, "rms_fermi_velocity_1e5_m_per_s": 7.73, "resistivity_times_mean_free_path_1e-16_ohm_m2": 16.2, "lowest_plasma_frequency_eV": 4.58, "highest_plasma_frequency_eV": 5.08, "resistivity_times_mean_free_path_along_best_axis_1e-16_ohm_m2": 15.2, "resistivity_times_mean_free_path_along_worst_axis_1e-16_ohm_m2": 18.8}, "structure": {"cell": {"a": 4.152, "c": 10.75}, "sites": [["Y", "2g", 0, 0.5, 0.2511], ["Au", "1a", 0, 0, 0], ["Zn", "1b", 0.5, 0.5, 0], ["Zn", "2g", 0, 0.5, 0.6396], ["Al", "1c", 0.5, 0.5, 0.5], ["Al", "1d", 0, 0, 0.5], ["Al", "2g", 0, 0.5, 0.8647]], "relaxed_in": "r²SCAN", "starting_structure": "a calculated one from the Alexandria database"}, "ground_state": {"method": "r²SCAN", "program": "dft", "energy_above_hull_meV_per_atom": 38, "magnetic_order": "none"}, "notes_on_the_results": {"notes": ["The plasma frequency is 5.08 eV in the ab plane and 4.58 along c, with a root mean square of 4.92. On their own k-mesh, these sums have 0.29 states per eV and atom at the Fermi level.", "The resistivity times λ is 15.2 × 10⁻¹⁶ Ω m² in the ab plane and 18.8 along c, with a harmonic mean of 16.2."]}, "run_times": {"this_property": ["r²SCAN single point with band energies (10 atoms, 256 k-points, bands at 50 k-points): 18 s on 4 vCPUs (AMD EPYC).", "r²SCAN single point with band energies, 4 runs (10 atoms, 256 k-points): from 10 s (bands at 126 k-points) to 15 s (bands at 320 k-points) on 16 vCPUs (AMD EPYC), summing to 53 s.", "BoltzTraP2, band interpolation and Boltzmann transport, 3 runs (10 atoms, 5 bands): from 5 s (50 irreducible k-points) to 9 s (276 irreducible k-points) on 4 vCPUs (AMD EPYC), summing to 23 s.", "Together these used 17 vCPU-minutes."]}}